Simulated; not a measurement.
{"material": "amorphous La₇₂Sr₂₈ oxide", "nominal_atomic_percent": {"La": 30.51, "O": 57.63, "Sr": 11.86}, "how_its_cells_were_made": "The learned potential PET-MAD-S 1.6 cooled 6 melts of about 98 atoms (starting temperature 4000 to 4300 K) at 87 to 280 K/ps, with its pressure corrected to DFT's, to 45% of their starting temperature, and then to 300 K in a few ps. VASP, in r²SCAN+rVV10 without spin, then relaxed each glass's atoms and volume at 0 K. Springs kept the hot anions from pairing. So fast a quench leaves more disorder than a real glass has, and the composition may really crystallise or unmix.", "remarks": ["Some of these results are doubtful; see the notes after them."], "cell": "Number 1 of 5. One cell's values scatter about the glass's.", "atoms_in_the_cell": {"La": 30, "O": 57, "Sr": 12}, "structure": {"method": "A learned potential's quench, last relaxed in r²SCAN+rVV10 by our DFT code.", "cubic_cell_side_angstrom": 12.221, "positions_angstrom": {"La": [[2.51, 9.18, 7.52], [0.34, 0.13, 7.96], [10.3, 3.54, 9.98], [6.18, 3.74, 7.97], [8.82, 6.14, 7.01], [5.44, 5.79, 5.07], [3.36, 11.55, 10.28], [9.02, 1.29, 7.43], [8.27, 9.02, 4.68], [5.17, 2.38, 4.64], [2.84, 2.81, 7.52], [11.2, 0.28, 4.36], [2.5, 12.02, 4.96], [4.69, 9.08, 4.4], [6.93, 1.08, 10.56], [8.48, 3.51, 4.39], [2.04, 6.09, 5.1], [4.44, 5.39, 1.71], [8.0, 6.33, 1.66], [11.91, 1.06, 0.76], [0.42, 6.05, 8.49], [2.78, 11.58, 1.47], [2.01, 2.93, 2.72], [2.43, 2.85, 11.03], [0.58, 5.61, 12.13], [8.76, 2.78, 0.99], [9.3, 10.04, 7.97], [0.42, 9.35, 10.99], [9.45, 11.14, 11.45], [5.65, 11.89, 7.17]], "O": [[6.89, 6.03, 8.63], [6.91, 7.45, 5.64], [8.07, 2.79, 9.17], [3.98, 1.14, 6.17], [0.91, 0.57, 2.88], [9.3, 4.5, 2.45], [7.06, 2.01, 3.0], [11.51, 10.91, 0.29], [0.99, 1.36, 6.07], [7.63, 12.11, 0.42], [4.69, 11.74, 0.1], [0.76, 4.38, 4.04], [6.83, 1.62, 6.44], [1.41, 7.31, 10.16], [3.78, 4.18, 3.71], [6.51, 5.3, 3.02], [8.42, 11.88, 9.32], [10.99, 2.24, 8.22], [10.09, 1.7, 11.55], [10.4, 9.46, 9.96], [3.79, 1.09, 3.17], [10.08, 4.98, 5.5], [4.22, 9.36, 9.25], [10.06, 10.54, 3.86], [5.88, 6.73, 0.22], [8.65, 9.13, 0.24], [10.12, 1.14, 2.37], [5.19, 0.41, 9.27], [3.99, 7.53, 6.24], [2.57, 6.34, 0.61], [7.27, 4.55, 6.03], [1.92, 0.72, 12.0], [8.89, 5.07, 11.83], [3.6, 3.32, 0.81], [1.07, 10.69, 6.28], [0.61, 3.34, 0.8], [4.54, 3.98, 6.38], [6.6, 9.97, 3.16], [0.55, 4.29, 10.21], [0.52, 7.51, 3.77], [9.9, 1.9, 5.31], [9.72, 8.28, 6.49], [4.04, 10.49, 6.14], [2.96, 10.13, 3.31], [2.14, 1.26, 9.16], [7.22, 10.14, 6.83], [10.47, 11.65, 6.91], [4.22, 3.59, 9.43], [10.32, 5.78, 8.95], [1.0, 7.54, 6.77], [1.45, 4.65, 6.98], [3.85, 7.11, 3.37], [6.75, 2.88, 12.05], [9.28, 7.56, 3.12], [11.55, 7.53, 0.23], [2.48, 9.62, 0.02], [1.39, 10.58, 9.23]], "Sr": [[10.59, 9.12, 1.85], [8.1, 12.06, 2.84], [6.37, 9.9, 0.72], [11.07, 5.79, 3.47], [2.04, 8.18, 2.12], [6.63, 4.98, 10.89], [3.65, 7.74, 11.07], [5.86, 8.15, 7.77], [5.32, 1.62, 1.27], [11.81, 8.97, 5.43], [11.81, 3.37, 6.05], [9.58, 7.32, 10.9]]}}, "density": {"method": "The volume that VASP's r²SCAN+rVV10 gave after the learned potential's quench.", "known_error": "It was 4% from the measured density (root mean square) in 45 oxide glasses and dense films.", "g_per_cm3": 5.58}, "thermal_conductivity": {"method": "Calculated by the harmonic theory of Allen and Feldman, in r²SCAN+rVV10 without spin, by our plane-wave PAW DFT code. That relaxed the cell's atoms again at its volume, to 0.003 eV/Å, and found its force constants by perturbation theory, at 500 eV and Γ. They were interpolated to 4×4×4 wavevectors, with the long-ranged forces of the Born charges. A mode's diffusivity sums its couplings to the others by the heat flux, and we gave that sum's delta function a Gaussian's standard deviation of 0.76 meV, which is four spacings of the lower half of the modes. The modes have Bose–Einstein statistics, and the structure is frozen at every temperature. Anharmonicity, the long free paths of sound waves, any electrons' heat and a film's interfaces are left out.", "known_error": "It usually reads low, and it failed its check on films. For about 55 bulk oxide glasses at room temperature, it gave a median 0.8 of the measured value, and 0.65 to 1.1 for eight in ten. About a quarter of those were measured as diffusivities, which we multiplied by our own heat capacities. For 19 oxide and nitride films the median was 0.8 too, but that range was 0.5 to 1.6, and it predicted the changes between one laboratory's films no better than assuming none. In–Zn and In–Ga–Zn oxides read 0.45 to 0.75, and no oxide of Hf or Zr could be checked. Other temperatures are nearly unchecked, and the cold values can be much lower still, as Si₃N₄'s was at 100 K.", "cautions": ["Some of these results are doubtful; see the notes after them."], "at_300_k_w_per_m_k": 0.677, "along_x_y_and_z_at_300_k_w_per_m_k": [0.689, 0.662, 0.68], "by_temperature_w_per_m_k": {"100 K": 0.436, "150 K": 0.548, "200 K": 0.613, "250 K": 0.652, "300 K": 0.677, "400 K": 0.705, "500 K": 0.719, "600 K": 0.727}, "notes_on_the_results": {"cautions": ["In this cell, the Bragg reflections are near or over our limit for a glass, so there may be some crystalline order."]}}, "dielectric_response": {"method": "Perturbation theory in r²SCAN+rVV10 by our DFT code, on a shifted 2×2×2 mesh, with the ions' part from the harmonic modes at Γ. One soft mode can dominate that part in a cell.", "known_error": "These weren't themselves checked against measurements. In 356 oxide cells both constants were a median 2% above those of a method in VASP, whose static constant erred by about 25% against measured oxides. That one was 1.6 to 1.8 times too high for five of nine films with much La or Zr, and only 0.4 to 0.6 of the four highest measured constants, those of Nb₂O₅, SrTa₂O₆, LaLuO₃ and a bismuth borate.", "electronic_dielectric_constant": 3.95, "static_dielectric_constant": 20.0, "mean_born_charges_e": {"La": 3.92, "O": -2.57, "Sr": 2.43}}, "notes_on_the_results": {"remarks": ["1 of the 6 melts showed Bragg peaks at first, and ended amorphous only when cooled again, faster.", "1 of the 6 melts ended with crystallites or stacked layers, and is left out."]}, "run_times": ["r²SCAN+rVV10 relaxation, perturbation theory with a field and Allen–Feldman sums in our DFT code (99 atoms): 734 s on 16 vCPUs (AMD EPYC)."]}